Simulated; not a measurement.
{"formula": "SrZnP2", "space_group": "Pnma", "property": "electric field gradients and quadrupole couplings", "method": {"name": "r²SCAN", "program": "dft", "known_error": "In our tests on 74 crystals, 83 quadrupole couplings of various elements lay typically 10% from the measured ones, and within 25% four times in five, though small ones can be far off."}, "notes": ["The gradients are for atoms at rest. Vzz is the tensor's principal value of largest size. A coupling is the size of eQVzz/h, for the isotope's tabulated quadrupole moment Q (Stone, IAEA, INDC(NDS)-0833, 2021). A site's number counts its element's sites in the structure's order."], "caution": "The crystal's structure or ground state is in some doubt; see the notes after the results.", "structure": {"cell": {"a": 21.731, "b": 3.856, "c": 4.02}, "sites": [["Sr", "4c", 0.1098, 0.25, 0.189], ["Zn", "4c", 0.2502, 0.25, 0.6878], ["P", "4c", 0.0029, 0.25, 0.6738], ["P", "4c", 0.3179, 0.25, 0.1878]], "relaxed_in": "r²SCAN", "starting_structure": "a calculated one from the Alexandria database"}, "values": {"sites": {"Sr": {"Vzz_1e21_V_per_m2": 2.02, "asymmetry": 0.24, "isotope": "87Sr", "quadrupole_coupling_size_MHz": 14.9, "highest_NQR_line_MHz": 2.47}, "Zn": {"Vzz_1e21_V_per_m2": 1.55, "asymmetry": 0.09, "Vzz_axis": "along c", "isotope": "67Zn", "quadrupole_coupling_size_MHz": 4.58, "highest_NQR_line_MHz": 1.37}, "P1": {"Vzz_1e21_V_per_m2": -14.7, "asymmetry": 0.44}, "P2": {"Vzz_1e21_V_per_m2": -1.17, "asymmetry": 0.4}}}, "ground_state": {"method": "r²SCAN", "program": "dft", "energy_above_hull_meV_per_atom": 78, "magnetic_order": "none"}, "notes_on_the_results": {"notes": ["Among the atoms of Zn, Vzz lies along 2 different directions.", "The remaining notes are on the crystal's structure and ground state.", "The ground state's bands, in r²SCAN, touch or overlap only slightly, and that functional can close a real gap."]}, "run_times": {"this_property": ["r²SCAN single point with electric field gradients (16 atoms, 128 k-points): 24 s on 4 vCPUs (AMD EPYC)."]}}